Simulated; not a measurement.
{"formula": "ScAl2Ge", "space_group": "I4/mmm", "property": "relaxed structure and formation energy", "method": {"name": "r²SCAN", "program": "dft", "known_error": "On alloys and other crystals with few anions or none in our tests, it missed measured formation enthalpies by 0.05 eV per atom and volumes by 1.5% on average. Its competing phases and elements may have used any of our builds. Put on one zero, their energies agreed within 0.13 meV per atom in nine of ten, but about one magnetic run in fifty ended in another state."}, "notes": ["A learned potential took the relaxation's first steps, and DFT finished it. No distortion of lower symmetry was looked for, except any that an order of spins or orbitals brings, so the crystal may be unstable against one.", "The hull is built from a list of measured and predicted phases of these elements, in the same method. Most of those were relaxed by a learned potential and then loosely by DFT, which in a few left the potential's cell as it was.", "In our tests the cohesive energies of 22 transition metals missed by 0.4 eV per atom on average, and a compound carries its elements' errors in proportion.", "The states at the Fermi level are averaged over about 0.1 eV.", "The formation energy is relative to hcp Sc (ferromagnetic in r²SCAN, unlike the real metal; the moments lower that metal by about 40 meV per Sc atom), fcc Al and diamond Ge.", "Our list of phases has no other structure of this formula, so none was compared."], "structure": {"cell": {"a": 3.877, "c": 9.22}, "sites": [["Sc", "2a", 0, 0, 0], ["Al", "4d", 0, 0.5, 0.25], ["Ge", "2b", 0, 0, 0.5]], "relaxed_in": "r²SCAN", "before_relaxation": {"source": "a calculated one from the Alexandria database", "space_group": "I4/mmm", "cell": {"a": 3.903, "c": 9.249}, "sites": [["Sc", "2a", 0, 0, 0], ["Al", "4d", 0, 0.5, 0.25], ["Ge", "2b", 0, 0, 0.5]]}}, "values": {"formation_energy_eV_per_atom": -0.438, "energy_above_hull_meV_per_atom": 44, "cohesive_energy_eV_per_atom": 4.21, "band_gap_eV": 0.0, "states_at_fermi_level_per_eV_per_atom": 0.26, "unenhanced_sommerfeld_coefficient_mJ_per_K2_per_mol_of_atoms": 0.62, "density_g_per_cm3": 4.11, "volume_Å3_per_atom": 17.33, "magnetic_order": "none", "dimensions_of_bonding": 3, "is_polar": false, "nearest_neighbours_Å": {"Al–Al": 2.74, "Sc–Ge": 2.74}, "neighbours": {"Sc": "4 Ge at 2.74 Å and 8 Al at 3.01 Å [cuboctahedron]", "Al": "4 Al at 2.74 Å, 4 Sc at 3.01 Å and 4 Ge at 3.01 Å [cuboctahedron]", "Ge": "4 Sc at 2.74 Å and 8 Al at 3.01 Å [cuboctahedron]"}, "shortest_distances_of_other_pairs_Å": {"Sc–Sc": 3.88, "Ge–Ge": 3.88}, "lowest_mixture_of_other_formulas": [{"formula": "ScAlGe", "space_group": "Cmcm", "share_of_atoms": 0.375, "formation_energy_eV_per_atom": -0.639, "structure_is_from": "the Materials Project"}, {"formula": "ScAl3", "space_group": "Pm-3m", "share_of_atoms": 0.333, "formation_energy_eV_per_atom": -0.481, "structure_is_from": "the Materials Project"}, {"formula": "ScAl3Ge3", "space_group": "R-3", "share_of_atoms": 0.292, "formation_energy_eV_per_atom": -0.28, "structure_is_by_analogy": true}], "energy_above_that_mixture_meV_per_atom": 44}, "notes_on_the_results": {"notes": ["The relaxed crystal is itself among the listed phases, one from Alexandria.", "No moments survive from a start with parallel spins."]}, "run_times": {"relaxation_and_ground_state": ["The learned potential PET-MAD, first guess at the structure, which DFT may not use (4 atoms): 14 s on 4 vCPUs (AMD EPYC).", "r²SCAN single point, 3 runs (4 atoms): from 5 s (147 k-points, spin-polarised) to 6 s (512 k-points, spin-polarised, light settings) on 4 vCPUs, summing to 16 s.", "r²SCAN relaxation, 2 runs (4 atoms): 5 s (512 k-points, 5 steps) and 27 s (3,200 k-points, 4 steps) on 4 vCPUs.", "r²SCAN single point with band energies (4 atoms, 600 k-points, bands at 284 k-points): 9 s on 4 vCPUs (Intel Xeon Platinum 8375C).", "Together these used 4.7 vCPU-minutes."]}}